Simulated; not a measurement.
{"formula": "RbBi4S6", "space_group": "Cmcm", "property": "electric field gradients and quadrupole couplings", "method": {"name": "r²SCAN+rVV10", "program": "dft", "known_error": "In our tests on 74 crystals, 83 quadrupole couplings of various elements lay typically 10% from the measured ones, and within 25% four times in five, though small ones can be far off."}, "notes": ["The gradients are for atoms at rest. Vzz is the tensor's principal value of largest size. A coupling is the size of eQVzz/h, for the isotope's tabulated quadrupole moment Q (Stone, IAEA, INDC(NDS)-0833, 2021, and for Bi arXiv:2503.19488). A site's number counts its element's sites in the structure's order. The gradients are calculated with harder PAW data than usual, which can change the gradients at elements other than Bi by about a tenth.", "Spin–orbit coupling is left out, which can move the gradients at and beside Bi. In our tests it moved some heavy elements' by next to nothing, and Bi's in Bi₂Se₃ by over half."], "caution": "Some of these results are doubtful; see the notes after them.", "values": {"sites": {"Rb": {"Vzz_1e21_V_per_m2": 2.53, "asymmetry": 0.13, "isotope": "87Rb", "quadrupole_coupling_size_MHz": 8.17, "highest_NQR_line_MHz": 4.1}, "Bi1": {"Vzz_1e21_V_per_m2": 24.5, "asymmetry": 0.99, "isotope": "209Bi", "quadrupole_coupling_size_MHz": 250, "highest_NQR_line_MHz": 38.1}, "Bi2": {"Vzz_1e21_V_per_m2": -22.2, "asymmetry": 0.03, "Vzz_axis": "at 86° to its shortest bond (to S)", "isotope": "209Bi", "quadrupole_coupling_size_MHz": 227, "highest_NQR_line_MHz": 37.8}, "S1": {"Vzz_1e21_V_per_m2": -4.21, "asymmetry": 0.68, "isotope": "33S", "quadrupole_coupling_size_MHz": 7.07, "highest_NQR_line_MHz": 3.8}, "S2": {"Vzz_1e21_V_per_m2": 13.5, "asymmetry": 0.61, "isotope": "33S", "quadrupole_coupling_size_MHz": 22.7, "highest_NQR_line_MHz": 12.0}, "S3": {"Vzz_1e21_V_per_m2": -6.75, "asymmetry": 0.62, "isotope": "33S", "quadrupole_coupling_size_MHz": 11.3, "highest_NQR_line_MHz": 6.01}, "S4": {"Vzz_1e21_V_per_m2": -6.34, "asymmetry": 0.53, "isotope": "33S", "quadrupole_coupling_size_MHz": 10.6, "highest_NQR_line_MHz": 5.56}}}, "structure": {"cell": {"a": 4.303, "b": 13.238, "c": 20.744}, "sites": [["Rb", "4c", 0, 0.1512, 0.25], ["Bi", "8f", 0, 0.098, 0.6336], ["Bi", "8f", 0, 0.3658, 0.5435], ["S", "4a", 0, 0, 0], ["S", "4c", 0, 0.8314, 0.25], ["S", "8f", 0, 0.255, 0.0847], ["S", "8f", 0, 0.473, 0.6543]], "relaxed_in": "r²SCAN+rVV10", "starting_structure": "a calculated one from the Alexandria database"}, "ground_state": {"method": "r²SCAN+rVV10", "program": "dft", "energy_above_hull_meV_per_atom": 52, "magnetic_order": "none"}, "notes_on_the_results": {"notes": ["At Bi2, a coarser mesh of k-points changes the gradient by 5%.", "By Löwdin's projections, Bi1's p orbital along the axis of Vzz holds 0.70 electrons, and the two across it 0.78 each on average; Bi2's p orbital along the axis of Vzz holds 0.83 electrons, and the two across it 0.73 each on average. These counts move charge from anions to cations, so they compare only between sites with like neighbours, and to about 0.03 electron. In our tests an imbalance of under 0.2 electron followed the gradient poorly.", "At Rb, S1, S2, S3 and S4, a coarser mesh of k-points may change the gradient by up to a quarter, or by 0.04 × 10²¹ V/m² where it is small.", "Where the asymmetry is near 1, Vzz's sign and axis say little."]}, "run_times": {"this_property": ["r²SCAN+rVV10 single point with electric field gradients, 2 runs (22 atoms, 800 eV cutoff): 85 s (160 k-points) and 1.7 min (300 k-points) on 16 vCPUs (Intel Xeon).", "r²SCAN+rVV10 single point (22 atoms, 160 k-points): 48 s on 16 vCPUs (Intel Xeon).", "Together these used 62 vCPU-minutes."]}}